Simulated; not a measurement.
{"formula": "Na2CuAlF7", "space_group": "Imma", "property": "a calculation that gave no result", "of": {"calculation": "magnetocrystalline anisotropy", "settings": {"functional": "r2SCAN", "self-consistent": false}}, "method": {"name": "magnetocrystalline anisotropy, for the crystal as relaxed in r²SCAN+U (U = 3 eV on Cu)", "program": "dft"}, "notes": ["The remaining notes are on the crystal's structure and ground state.", "In our tests on five chlorides and bromides, the gap in r²SCAN with a U was up to 1.5 eV too narrow. We have tested no fluoride, whose gap may be several eV too narrow.", "r²SCAN+U can choose the wrong magnetic order, or give one to a crystal that really has none."], "structure": {"cell": {"a": 6.891, "b": 10.179, "c": 7.429}, "sites": [["Na", "4a", 0, 0, 0], ["Na", "4c", 0.25, 0.25, 0.25], ["Cu", "4d", 0.25, 0.25, 0.75], ["Al", "4b", 0, 0, 0.5], ["F", "4e", 0, 0.25, 0.8563], ["F", "8h", 0, 0.0798, 0.2773], ["F", "16j", 0.1906, 0.1124, 0.5588]], "relaxed_in": "r²SCAN+U (U = 3 eV on Cu)", "starting_structure": "a calculated one from the Open Quantum Materials Database"}, "ground_state": {"method": "r²SCAN+U", "program": "dft", "energy_above_hull_meV_per_atom": 13, "magnetic_order": "antiferromagnetic"}, "notes_on_the_results": {"notes": ["The anisotropy is not settled, since the spins' response to spin–orbit coupling could not be solved in second variation. Self-consistent runs, which don't need that response, weren't made."]}, "run_times": {"this_calculation": ["r²SCAN single point with force-theorem magnetic anisotropy, stopped by an error (22 atoms, 45 k-points, spin-polarised): 44 s on 16 vCPUs (Intel Xeon).", "r²SCAN single point (22 atoms, 45 k-points, spin-polarised): 77 s on 4 vCPUs (Intel Xeon).", "pymatgen, Ewald sums of magnetic dipoles: 3 s on 4 vCPUs (Intel Xeon).", "Together these used 17 vCPU-minutes."]}}